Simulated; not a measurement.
{"formula": "CmPO4", "space_group": "P2_1/c", "property": "band gap", "method": {"name": "HSE06, without phonons or spin–orbit coupling, but for the values that name the coupling", "program": "dft", "known_error": "We have no test on such magnets, and in our tests on four magnetic dioxides of actinides HSE06 missed the measured gap by 0.3 eV on average."}, "notes": ["Whether the gap is direct is judged in the zone of the magnetic cell, which is twice as large as the crystal's primitive cell and folds its bands.", "That is with the moments along c, and is only an estimate, since a magnet's band edges may be other states in the two methods.", "The remaining notes are on the crystal's structure and ground state.", "Nearly all the compounds of Cm from which the hull is built are copies of like elements' compounds, so a missing competing phase is likelier than usual.", "r²SCAN can choose the wrong magnetic order, or give one to a crystal that really has none."], "caution": "The crystal's structure or ground state is in some doubt; see the notes after the results.", "structure": {"cell": {"a": 6.405, "b": 6.959, "c": 8.119, "beta": 126.15}, "sites": [["Cm", "4e", 0.1846, 0.156, 0.2826], ["P", "4e", 0.3102, 0.6613, 0.1976], ["O", "4e", 0.1201, 0.6667, 0.6183], ["O", "4e", 0.189, 0.5042, 0.2498], ["O", "4e", 0.3391, 0.6022, 0.029], ["O", "4e", 0.4122, 0.2105, 0.1229]], "relaxed_in": "r²SCAN", "starting_structure": "a guess, made by putting other elements into another crystal's structure, with its cell estimated from like compounds, by learned potentials and a fit to DFT's volumes"}, "values": {"band_gap_eV": 6.98, "gap_type": "indirect", "least_direct_gap_eV": 7.01, "band_gap_with_spin_orbit_eV": 6.27}, "ground_state": {"method": "r²SCAN", "program": "dft", "energy_above_hull_meV_per_atom": 0, "band_gap_eV": 4.57, "band_gap_with_spin_orbit_eV": 3.86, "magnetic_order": "antiferromagnetic"}, "notes_on_the_results": {"notes": ["The gap with spin–orbit coupling is HSE06's, less the 0.71 eV that the coupling takes from the gap in r²SCAN on this structure.", "The remaining notes are on the crystal's structure and ground state.", "The ground state's band edges weren't searched for again with spin–orbit coupling, so its gap with that may be too wide."]}, "run_times": {"this_property": ["HSE06 single point with band energies (48 atoms, 12 k-points, bands at 9 k-points, spin-polarised): 14 min on 32 vCPUs (Intel Xeon)."]}}